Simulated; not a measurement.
{"formula": "Mg2ZnSe2S", "space_group": "Cmc2_1", "property": "point defect", "of": {"defect": "Al on Mg's site"}, "method": {"name": "HSE06 supercell at one k-point, with the atoms held where r²SCAN left them after a search in PBEsol, and corrected for its size", "program": "VASP 6.6.1, with our DFT code for the band gap and the permittivities, and pydefect 0.10.1 for the correction"}, "notes": ["Charges from +1 to −1 were calculated, in a supercell of 48 atoms whose images lie 9.6 Å apart. There, at one mean-value k-point, away from Γ, VASP relaxed twelve defect structures with PBEsol, and then, with r²SCAN, the best at each charge that the defect held. A relaxation stops, often at its first step in the second functional, once it is predicted to gain under 4 meV more in the first or 8 meV in the second, and that gain is counted. One that runs out of steps may have up to 50 meV left. The size correction (after Kumagai and Oba) uses a static permittivity of 7.2 to 7.8 by axis.", "Only the nearest neighbours are listed, so longer bonds may be left out.", "The remaining notes are on the crystal's structure and ground state.", "The gap in r²SCAN is typically 20 to 30% too narrow, by our tests."], "caution": "Some of these results are doubtful; see the notes after them.", "structure": {"cell": {"a": 12.335, "b": 7.063, "c": 6.575}, "sites": [["Mg", "8b", 0.1598, 0.1744, 0], ["Zn", "4a", 0, 0.3483, 0.4813], ["Se", "8b", 0.1596, 0.1752, 0.6086], ["S", "4a", 0, 0.3472, 0.1233]], "relaxed_in": "r²SCAN", "starting_structure": "a calculated one from the Alexandria database"}, "values": {"host_band_gap_eV": 3.53, "stable_charges": [1, 0, -1], "transition_levels": [{"charges": "+1/0", "above_valence_band_eV": 3.48, "below_conduction_band_eV": 0.05, "kind": "shallow donor"}, {"charges": "0/-1", "above_valence_band_eV": 3.53, "below_conduction_band_eV": 0.01}]}, "ground_state": {"method": "r²SCAN", "program": "our DFT code", "energy_above_hull_meV_per_atom": 30, "magnetic_order": "none"}, "notes_on_the_results": {"notes": ["VASP then ran HSE06 on four of the defect's structures and on the perfect cell, with the atoms held. Those are the states that were stable in r²SCAN or might become so, and the hybrid hasn't tested any other charge. The valence-band top is the perfect cell's highest level, moved by r²SCAN's step from its k-point to the true top, and the gap of 3.5 eV is HSE06's by our DFT code.", "As the Fermi level rises through the gap, the defect's charge goes from +1 to 0, then −1. (+1/0) is shallow: no deeper state of its electron was found, and a hydrogen-like model with a calculated band mass of 0.22 free-electron masses binds it by roughly 0.054 eV. (0/−1) lies 3.53 eV above the valence-band top and 0.01 eV below the conduction-band bottom.", "Counting from the valence-band top, the study from r²SCAN's energies, in the same gap, has (+1/0) at 3.42 eV; (0/−1) at 3.47 eV. That study's energy at a charge of 0 isn't plain r²SCAN's, whose self-interaction tends to spread a carrier. The trapped electron's energy is taken from its orbital, as calculated in the same structure without that carrier. Not all of that study's levels are settled.", "At a charge of +1, it has 1 S at 2.31 Å and 3 Se at 2.42 Å, where Mg had 1 S at 2.46 Å and 3 Se at 2.57 Å. At a charge of −1, it has 1 S at 2.26 Å, 1 Zn at 2.39 Å and 2 Se at 2.46 to 2.50 Å, where Mg had 1 S at 2.46 Å and 3 Se at 2.57 Å (of which 1 Se is now 3.57 Å away), and lies 1.1 Å off the site, and one Zn atom has moved 1.1 Å off its site.", "A shallow level's depth isn't the hybrid's own, since the model takes its mass and permittivity from the study in r²SCAN. The level (0/−1) lies so near the conduction-band bottom that the charge −1 may not be stable. HSE06 often makes so wide a gap too narrow, by a few tenths of an eV or, in the widest, by over 2 eV, so levels may lie further from one edge or both than is given, and one just inside the true gap may be missed."], "on_the_method": {"known_error": "Twenty donors' levels were 0.13 eV from measured ones on average, but the eight deeper than 0.1 eV were 0.3 off and the worst 1.2."}}, "run_times": {"this_property": ["Our DFT code, r²SCAN single point (12 atoms, 36 k-points): 10 s on 4 vCPUs (AMD EPYC).", "Our DFT code, HSE06 single point (12 atoms, 3×3×3 k-mesh): 38 s on 16 vCPUs (AMD EPYC).", "Our DFT code, r²SCAN single point with band energies (12 atoms, 64 k-points, bands at 4 k-points): 14 s on 4 vCPUs (AMD EPYC).", "Our DFT code, r²SCAN DFPT Γ-point phonons, permittivity and Born charges with their ground state (12 atoms, 36 k-points, further k-points of its own for the field's response): 40 s on 16 vCPUs (AMD EPYC).", "pydefect, finite-size charge corrections, 21 runs: 2 to 5 s each on 4 vCPUs (AMD EPYC), summing to 65 s.", "Its runs, timed or not, include those on the perfect crystal, and the semilocal search for the defect's structures."]}}